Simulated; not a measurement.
{"material": "amorphous SiO₂/largely crystalline HfO₂ with an oxide layer of 50% Ce and 50% Zr", "family": "dipole layers between amorphous silica and largely crystalline hafnia", "design": {"dopant": "Ce", "codopant": "Zr", "share": 50}, "added_cations_1e14_per_cm2": {"Ce": 3.63, "Zr": 3.63}, "method": "Learned potentials made this structure. NEP89 quenched the two films, and PET-MAD relaxed them, and then, with every mass set to 25 u, melted the middle of the stack at 5000 K, held it at 3200 K for 4.5 ps, cooled it to 1400 K in 9 ps and then to 100 K, and relaxed it. r²SCAN at 500 eV (PAW, Γ point, dipole correction) then relaxed it for up to 12 steps, towards 0.12 eV/Å. Atoms tagged 0 stayed where the potentials put them, and those tagged 2 moved as one body. The undoped stacks' and crystalline oxides' values were calculated beforehand in the DFT code, with the same PAW files. A threshold shift is the vacuum step of a blank, which is the same stack with a layer of HfO₂, less this stack's.", "check_against_measurements": "This method missed its check: for six elements, differences between mean shifts were 0.32 V off, where 0.25 was allowed and predicting no change gives 0.44. That supports a large change's direction, and not its size. The other quantities are unchecked. No measured shift was compared for Ce. No measured shift was compared for Zr.", "limits": "There is no silicon channel, gate metal or fixed charge, and the layer was put at the interface by hand. The potentials have no explicit long-range electrostatics. PET-MAD's energies favour large dipoles more than r²SCAN's do, so it probably exaggerates differences between layers. The slab's free faces can set its gap. The melt's height is fixed by an assumed volume for each oxide, which the added thickness mostly repeats.", "note": "This is one small glass. Its step scatters from glass to glass by 0.6 to 1.2 V, depending on the layer, so only the mean of many is a prediction. A state's shares are as the DFT code divides it among the atoms, and another division would give other shares.", "zero_of_the_shifts": "The blank only adds HfO₂ to HfO₂, which should shift nothing, yet its vacuum step lies 0.26 ± 0.05 V from that of the stack with no layer, for an unknown cause. So the zero of these shifts is unsure by about that much, and those from the blank were mostly more negative than the measured ones.", "threshold_shift_of_all_cells_V": {"mean": -0.404, "standard_error": 0.06, "cells": 124, "mean_from_the_stack_with_no_layer": -0.144}, "r2SCAN": {"vacuum_step_hafnia_less_silica_eV": -1.448, "slab_gap_eV": 1.507, "highest_filled_state_shares": {"O": 0.94, "Si": 0.01, "Hf": 0.03, "Zr": 0.0, "Ce": 0.01}, "lowest_empty_state_shares": {"O": 0.04, "Si": 0.0, "Hf": 0.0, "Zr": 0.0, "Ce": 0.96}, "threshold_shift_V": -0.248, "largest_force_left_eV_per_angstrom": 0.106, "dopants": {"Ce": {"effective_coordination_number": 4.72, "oxygen_bond_angstrom": 2.23, "share_of_its_oxygens_on_Si": 0.26, "share_of_its_oxygens_on_Hf": 0.63}, "Zr": {"effective_coordination_number": 4.48, "oxygen_bond_angstrom": 2.043, "share_of_its_oxygens_on_Si": 0.32, "share_of_its_oxygens_on_Hf": 0.63}}, "Si_O_Si_bridges": 42, "oxygens_on_one_Si": 12, "O_O_bonds": 0}, "structure_from_the_learned_potentials": {"cell_angstrom": [10.5, 10.5, 29.0], "elements": "O O O O O Si Si O O O O O O O Si O O Si O O O Si Si Si Si O O Si O O O Si O Si O O O O O O O Si O O O Si O Si O O Si Si O O Si O Si O O Si Si O O O Si O Si O O Si O Si O O O O Hf Hf O Hf Hf O O O O O O O O Hf O O Hf Hf O Hf O Hf Hf O O O Hf O Hf Hf O Hf O Hf O O O O Hf O Hf Hf O Hf O Hf O Hf O O O O O O O O O O O O O O O Hf Hf Hf O O O O O O Zr O Ce O Zr Ce Ce O O Ce O O O O O Zr O O Zr O", "tags": "000100001100000111100001011101001111100100100110101111101101001110011110211212212211111222212122211111211222112122121222111211122212112221212112111111111111111111111111", "positions_angstrom": [[8.595, 2.858, 5.049], [7.49, 2.323, 7.359], [4.572, 2.184, 7.644], [3.202, 8.413, 13.149], [8.938, 7.068, 8.3], [7.246, 3.088, 5.95], [4.482, 1.883, 6.054], [7.182, 4.684, 6.233], [7.501, 7.508, 18.897], [4.364, 0.407, 9.465], [0.291, 10.341, 7.714], [3.583, 8.041, 5.597], [9.866, 8.601, 6.007], [5.073, 6.066, 6.161], [10.054, 2.414, 5.651], [10.038, 4.373, 11.294], [1.804, 5.371, 12.058], [5.224, 1.727, 9.096], [5.095, 3.139, 9.862], [5.875, 2.416, 5.37], [7.478, 7.368, 6.199], [3.532, 6.531, 6.201], [8.811, 2.454, 8.281], [2.52, 9.234, 11.95], [6.568, 6.095, 6.736], [8.497, 3.584, 9.39], [1.896, 0.656, 9.749], [4.035, 3.903, 10.772], [2.935, 6.519, 7.722], [3.437, 5.014, 9.773], [10.207, 0.818, 5.313], [3.209, 9.513, 6.185], [4.6, 4.483, 12.188], [10.088, 8.562, 11.413], [0.71, 1.808, 11.998], [1.044, 6.04, 16.689], [9.16, 1.171, 9.182], [2.65, 5.409, 5.388], [6.499, 6.269, 8.357], [6.658, 1.198, 9.679], [4.184, 0.282, 5.809], [2.167, 3.931, 5.928], [0.983, 5.594, 9.444], [8.343, 9.506, 7.826], [10.048, 2.59, 7.261], [7.681, 6.778, 9.335], [5.711, 1.816, 12.04], [9.527, 10.202, 8.723], [7.865, 5.731, 10.54], [0.786, 3.398, 5.225], [4.602, 7.232, 16.937], [2.053, 1.392, 11.215], [9.934, 9.301, 9.982], [2.938, 8.848, 10.405], [0.604, 5.6, 11.031], [2.064, 4.099, 7.563], [3.038, 10.028, 9.268], [0.095, 3.826, 14.087], [1.741, 9.798, 5.589], [8.463, 4.285, 10.858], [8.673, 8.107, 7.031], [3.147, 9.31, 7.787], [10.325, 6.986, 11.226], [2.86, 0.325, 12.145], [7.175, 8.505, 11.702], [3.262, 2.797, 5.524], [2.335, 5.307, 8.634], [7.242, 8.101, 10.123], [7.842, 3.643, 12.221], [6.794, 0.891, 11.308], [8.706, 8.696, 12.248], [0.245, 10.005, 6.123], [3.9, 2.754, 23.884], [4.123, 2.824, 14.407], [6.47, 0.582, 17.539], [1.459, 2.753, 23.945], [9.527, 1.031, 19.488], [2.608, 4.503, 23.519], [9.108, 8.002, 21.93], [4.065, 8.132, 19.852], [0.02, 6.252, 22.42], [9.149, 9.758, 23.881], [9.938, 6.171, 20.223], [1.11, 0.845, 18.786], [8.126, 9.389, 16.26], [2.166, 8.88, 17.094], [3.224, 5.514, 14.476], [9.148, 2.757, 23.883], [6.707, 2.755, 23.938], [2.607, 1.002, 23.518], [6.388, 1.005, 22.12], [10.337, 9.661, 20.286], [7.854, 4.504, 23.512], [6.224, 1.063, 19.459], [1.458, 9.751, 23.943], [0.021, 2.754, 22.414], [9.111, 1.011, 21.927], [4.974, 4.528, 19.092], [5.93, 3.069, 13.53], [9.409, 1.342, 17.534], [2.84, 9.805, 19.987], [6.359, 9.878, 11.686], [2.607, 8.001, 23.52], [10.165, 8.16, 18.129], [9.072, 7.997, 19.851], [5.269, 6.255, 22.41], [6.384, 4.505, 22.121], [7.855, 8.004, 23.512], [6.667, 1.743, 14.767], [6.993, 4.894, 16.513], [3.86, 1.005, 21.933], [3.794, 6.12, 17.796], [6.708, 6.255, 23.936], [3.901, 9.757, 23.89], [1.363, 9.3, 18.78], [3.859, 8.009, 21.933], [8.033, 1.005, 16.048], [7.857, 1.005, 23.51], [1.136, 1.004, 22.129], [0.023, 9.752, 22.414], [2.144, 7.357, 19.463], [8.929, 4.257, 19.747], [5.188, 2.749, 20.216], [5.27, 2.754, 22.411], [8.802, 5.85, 16.122], [4.995, 6.308, 20.233], [10.356, 2.739, 20.338], [1.134, 4.505, 22.133], [1.46, 6.252, 23.951], [3.903, 6.255, 23.887], [7.182, 4.75, 18.78], [6.708, 9.755, 23.938], [0.563, 8.426, 14.957], [5.403, 9.799, 20.266], [9.105, 4.511, 21.928], [3.856, 4.509, 21.93], [9.149, 6.254, 23.892], [9.486, 1.505, 14.705], [1.136, 7.999, 22.132], [6.931, 9.01, 17.758], [5.269, 9.756, 22.415], [10.108, 7.361, 16.276], [8.306, 1.094, 11.859], [6.385, 8.006, 22.121], [2.9, 4.05, 19.117], [7.873, 2.273, 19.71], [4.042, 1.399, 18.3], [8.124, 3.225, 16.389], [9.509, 2.304, 12.898], [5.228, 3.82, 17.218], [2.748, 1.696, 19.861], [4.033, 7.797, 15.539], [2.449, 9.107, 15.154], [2.28, 3.901, 13.614], [10.248, 3.533, 16.23], [3.07, 0.453, 15.503], [6.361, 7.447, 12.614], [4.807, 6.5, 13.635], [2.864, 2.816, 11.204], [0.896, 9.173, 12.127], [10.377, 4.376, 18.346], [4.869, 8.513, 17.958], [2.005, 3.114, 16.098], [1.722, 5.599, 18.496], [7.952, 10.038, 19.342], [6.233, 4.851, 14.597], [3.714, 2.146, 16.297], [6.134, 6.817, 16.615]]}, "structure_after_r2SCAN": {"cell_angstrom": [10.5, 10.5, 29.0], "elements": "O O O O O Si Si O O O O O O O Si O O Si O O O Si Si Si Si O O Si O O O Si O Si O O O O O O O Si O O O Si O Si O O Si Si O O Si O Si O O Si Si O O O Si O Si O O Si O Si O O O O Hf Hf O Hf Hf O O O O O O O O Hf O O Hf Hf O Hf O Hf Hf O O O Hf O Hf Hf O Hf O Hf O O O O Hf O Hf Hf O Hf O Hf O Hf O O O O O O O O O O O O O O O Hf Hf Hf O O O O O O Zr O Ce O Zr Ce Ce O O Ce O O O O O Zr O O Zr O", "tags": "000100001100000111100001011101001111100100100110101111101101001110011110211212212211111222212122211111211222112122121222111211122212112221212112111111111111111111111111", "positions_angstrom": [[8.595, 2.858, 5.049], [7.49, 2.323, 7.359], [4.572, 2.184, 7.644], [3.167, 8.399, 13.052], [8.938, 7.068, 8.3], [7.246, 3.088, 5.95], [4.482, 1.883, 6.054], [7.182, 4.684, 6.233], [7.353, 7.642, 18.779], [4.345, 0.43, 9.474], [0.291, 10.341, 7.714], [3.583, 8.041, 5.597], [9.866, 8.601, 6.007], [5.073, 6.066, 6.161], [10.054, 2.414, 5.651], [10.058, 4.398, 11.264], [1.837, 5.41, 12.01], [5.234, 1.724, 9.08], [5.146, 3.161, 9.813], [5.875, 2.416, 5.37], [7.478, 7.368, 6.199], [3.532, 6.531, 6.201], [8.811, 2.454, 8.281], [2.49, 9.26, 11.885], [6.568, 6.095, 6.736], [8.509, 3.604, 9.369], [1.88, 0.692, 9.725], [4.072, 3.908, 10.72], [2.935, 6.519, 7.722], [3.452, 5.021, 9.749], [10.207, 0.818, 5.313], [3.209, 9.513, 6.185], [4.64, 4.521, 12.113], [10.074, 8.585, 11.414], [0.759, 1.876, 12.01], [0.974, 6.117, 16.555], [9.165, 1.174, 9.183], [2.65, 5.409, 5.388], [6.499, 6.269, 8.357], [6.661, 1.164, 9.643], [4.184, 0.282, 5.809], [2.167, 3.931, 5.928], [0.983, 5.624, 9.43], [8.343, 9.506, 7.826], [10.048, 2.59, 7.261], [7.674, 6.801, 9.325], [5.706, 1.847, 11.966], [9.527, 10.202, 8.723], [7.891, 5.763, 10.531], [0.786, 3.398, 5.225], [4.504, 7.302, 16.803], [2.07, 1.421, 11.185], [9.921, 9.289, 9.972], [2.892, 8.863, 10.353], [0.613, 5.634, 11.013], [2.064, 4.099, 7.563], [3.021, 10.057, 9.24], [0.052, 3.847, 14.029], [1.741, 9.798, 5.589], [8.485, 4.316, 10.824], [8.673, 8.107, 7.031], [3.147, 9.31, 7.787], [10.343, 7.013, 11.255], [2.866, 0.339, 12.108], [7.163, 8.52, 11.69], [3.262, 2.797, 5.524], [2.335, 5.307, 8.634], [7.223, 8.123, 10.109], [7.859, 3.655, 12.177], [6.79, 0.896, 11.274], [8.691, 8.712, 12.24], [0.245, 10.005, 6.123], [3.764, 2.88, 23.73], [4.108, 2.866, 14.294], [6.365, 0.684, 17.368], [1.322, 2.879, 23.791], [9.409, 1.147, 19.361], [2.472, 4.628, 23.365], [8.972, 8.128, 21.777], [3.963, 8.255, 19.71], [-0.117, 6.378, 22.267], [9.012, 9.883, 23.727], [9.815, 6.294, 20.078], [1.002, 0.952, 18.642], [8.045, 9.466, 16.145], [2.019, 8.998, 16.94], [3.207, 5.486, 14.413], [9.012, 2.883, 23.729], [6.57, 2.88, 23.784], [2.471, 1.128, 23.364], [6.252, 1.131, 21.966], [10.216, 9.778, 20.133], [7.718, 4.63, 23.358], [6.113, 1.181, 19.295], [1.322, 9.877, 23.79], [-0.115, 2.88, 22.261], [8.974, 1.136, 21.773], [4.887, 4.639, 18.948], [5.917, 3.136, 13.426], [9.326, 1.495, 17.411], [2.72, 9.92, 19.839], [6.352, 9.897, 11.701], [2.471, 8.127, 23.367], [10.062, 8.238, 17.996], [8.942, 8.114, 19.699], [5.133, 6.381, 22.257], [6.247, 4.631, 21.967], [7.718, 8.129, 23.359], [6.668, 1.778, 14.608], [6.94, 4.983, 16.389], [3.724, 1.131, 21.779], [3.709, 6.179, 17.656], [6.571, 6.381, 23.782], [3.764, 9.883, 23.736], [1.244, 9.396, 18.641], [3.723, 8.134, 21.78], [7.97, 1.065, 15.921], [7.721, 1.131, 23.356], [1.0, 1.129, 21.975], [-0.113, 9.878, 22.26], [2.058, 7.471, 19.297], [8.832, 4.38, 19.609], [5.072, 2.866, 20.068], [5.134, 2.88, 22.258], [8.727, 5.943, 16.012], [4.884, 6.429, 20.083], [10.243, 2.854, 20.19], [0.998, 4.631, 21.979], [1.324, 6.378, 23.797], [3.767, 6.381, 23.733], [7.086, 4.875, 18.636], [6.572, 9.881, 23.785], [0.489, 8.444, 14.78], [5.281, 9.929, 20.104], [8.969, 4.636, 21.774], [3.72, 4.634, 21.777], [9.012, 6.38, 23.738], [9.5, 1.504, 14.641], [1.0, 8.124, 21.978], [6.803, 9.117, 17.608], [5.133, 9.881, 22.261], [10.043, 7.431, 16.144], [8.31, 1.104, 11.806], [6.249, 8.131, 21.968], [2.798, 4.126, 18.976], [7.758, 2.4, 19.547], [3.972, 1.474, 18.178], [8.054, 3.31, 16.205], [9.496, 2.309, 12.85], [5.167, 3.89, 17.095], [2.634, 1.8, 19.715], [3.909, 7.851, 15.415], [2.356, 9.172, 15.011], [2.223, 3.907, 13.538], [10.195, 3.544, 16.166], [3.048, 0.508, 15.36], [6.36, 7.448, 12.586], [4.742, 6.542, 13.558], [2.903, 2.829, 11.165], [0.872, 9.249, 12.101], [10.29, 4.481, 18.217], [4.746, 8.597, 17.804], [1.96, 3.139, 15.992], [1.645, 5.696, 18.359], [7.831, 10.171, 19.187], [6.178, 4.923, 14.483], [3.685, 2.191, 16.167], [6.03, 6.896, 16.46]]}, "run_times": ["melt and quench of 2 cells with the learned potential PET-MAD, 64 runs (168 atoms): 3,961 to 6,236 s each on 4 vCPUs (AMD EPYC, Intel Xeon).", "r²SCAN relaxation, 126 runs (168 atoms): 419 to 7,261 s each on 16 vCPUs (AMD EPYC, Intel Xeon).", "HSE06 single point, 4 runs (168 atoms): 572 to 2,660 s each on 16 vCPUs (AMD EPYC, Intel Xeon).", "r²SCAN relaxation, with no result as it passed its time limit: 21,604 s on 16 vCPUs (AMD EPYC)."]}